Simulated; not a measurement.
{"formula": "BaMn2O4(O2)2", "space_group": "Fddd", "property": "magnetic ordering temperature, exchange couplings and magnons", "method": {"name": "r²SCAN fit to collinear orders' energies, with a classical Monte Carlo", "program": "The DFT code and UppASD 6.0.2", "known_error": "On insulators in our tests, it came within a quarter of the measured ordering temperature for 8 of 17, and was mostly too high."}, "notes": ["The couplings are from the energies of collinear orders, with the relaxed crystal held. 19 runs were made, in cells of up to 44 atoms. The k-meshes have 40 to 81 points. The order's distortion, which is averaged out of the structure, is left out of these runs too. It lowers the calculated order, so the model can understate that order's stability and its ordering temperature.", "The Curie–Weiss temperature is much rougher than an ordering temperature, and can have the wrong sign where couplings compete.", "With the same couplings, quantum spins S would have mean-field and Curie–Weiss temperatures (S + 1)/S times as large as these classical ones.", "For Cr, Mn, Fe and Ni, r²SCAN's couplings are about 1.2 to 2.2 times too strong (judging by Alaei et al., arXiv:2504.15764). Classical spins order too low, which partly hides that in the temperature.", "The remaining notes are on the crystal's structure and ground state.", "r²SCAN can choose the wrong magnetic order, or give one to a crystal that really has none."], "caution": "Some of these results are doubtful; see the notes after them.", "structure": {"origin_choice": 2, "cell": {"a": 5.327, "b": 14.167, "c": 15.655}, "sites": [["Ba", "8a", 0.125, 0.125, 0.125], ["Mn", "16f", 0.125, 0.379, 0.125], ["O", "32h", 0.0021, 0.1215, 0.4916], ["O", "32h", 0.1189, 0.0387, 0.8998]], "relaxed_in": "r²SCAN", "starting_structure": "a calculated one from the Open Quantum Materials Database"}, "values": {"neel_temperature_K": null}, "ground_state": {"method": "r²SCAN", "program": "dft", "energy_above_hull_meV_per_atom": 161, "magnetic_order": "antiferromagnetic"}, "notes_on_the_results": {"notes": ["The fit is too poor for any of the figures below to be given as a value. Such a misfit comes from couplings of more than two spins, from orbitals that are filled differently in different orders, or from longer couplings than could be fitted.", "They are fitted to E = −Σ J e·e over pairs of unit vectors, so a positive J favours parallel spins. There are 7 couplings, out to 6.6 Å, which take in those of longer bonds. Of the couplings, 6 are too small to tell from none, and taken as none. The fit misses the energies by 55 meV per spin, where those energies span 290 meV per spin. The spins are Mn 2.0 μB, by the orders' net moments.", "The chief couplings in meV, each with the first atom's number of such neighbours and how their spins lie: Mn–Mn +43.4 (2 at 2.67 Å, opposed).", "All of one atom's couplings add up to: Mn −86.7 meV. In such a sum each counts as positive where it favours this order. In the model, parallel spins lie 87 meV per spin below this order, with the structure held.", "Cooled in UppASD, the model ends in a spiral or canted state, 87 meV per spin below this order. In that state the Mn–Mn pairs at 2.67 Å that are opposed in this order have a mean cosine of +1.00. The gain is under twice what the fit misses its own energies by, so it doesn't show which state is really lower.", "In a classical Monte Carlo (UppASD) it is disordered even at a twenty-fifth of the 336 K of mean field, so no ordering temperature or magnons are given. Its couplings of over a twentieth of the strongest join the spins only into chains. The Curie–Weiss temperature is +336 K.", "The remaining notes are on the crystal's structure and ground state.", "Another structure of this formula, one from the Materials Project in space group Fddd too but with its atoms arranged differently, lies 34 meV per atom below the crystal.", "In its magnetic order, a distortion strains the crystal by up to 0.2% and shifts atoms by up to 0.07 Å, which is averaged out in the structure that is given.", "Without a U, the gap in r²SCAN of a compound with moments on an open d shell can be several times too narrow."]}, "run_times": {"this_property": ["r²SCAN single point, 19 runs (spin-polarised): from 13 s (22 atoms, 81 k-points) to 1.7 min (44 atoms, 45 k-points) on 16 vCPUs (AMD EPYC), summing to 11 min.", "UppASD, classical Heisenberg Monte Carlo temperature scan with the model's ground state (8 spins and 8 couplings per cell, supercells of some thousands of spins): 51 s on 16 vCPUs (AMD EPYC).", "Together these used 3.2 vCPU-hours."]}}